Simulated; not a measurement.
{"formula": "Rb2PtF6", "space_group": "P-3m1", "property": "orbital make-up of the electronic states", "method": {"name": "r²SCAN, with Löwdin's projections of the states", "program": "our DFT code", "known_error": "In our tests on 61 crystals, our DFT code and VASP agreed within 0.05 eV on a centre and 1 point on a share nine times in ten, but another choice of orbitals often changes a share by 10 to 60% of itself, and typically moves a centre by 0.1 eV, or by 0.3 for an early metal's d and 0.7 for a metal's p."}, "notes": ["Our DFT code projects the states on free atoms' orbitals, made orthogonal by Löwdin's method, and our own script averages over energy, so counts and shares are approximate.", "A shell's centre is the mean energy of the middle 80% of its filled states, over all its element's atoms, and its marks are the means around their 10% and 90% points. Its count includes its share of the bonds, so a formally empty shell has one too.", "What a shell has below the lowest energy that is counted, as in the 2s bands of N, O and F, is left out, so its count can be short.", "Energies are from the valence-band top, and states are counted down to −12 eV, or −17 for Rb 4p. A shell may have gaps between its marks, so its centre is a mean and needn't be a level. Weight in a distant band can pull a mark far out, and the centre too.", "The shares of the highest filled and the lowest empty state are means over any states that are degenerate with them. Those within 0.3 eV can differ, since a flatter band nearby can outweigh that state.", "The rest of the states lies in shells that aren't named, such as most elements' outer s, or in no orbital, as between the atoms. Most metals' empty p shells aren't projected on, so their neighbours' counts and shares take in part of that weight.", "These states are calculated without spin–orbit coupling, which would split Pt 5d and Rb 4p.", "The remaining notes are on the crystal's structure and ground state.", "In our tests on compounds of Rh, Ir, Pd, Pt or Au with oxygen or a halogen, the gap in r²SCAN was typically 30 to 50% narrower than HSE06's, which may itself be too wide.", "With spin–orbit coupling a gap in r²SCAN is usually too narrow, so it needn't be nearer the real one than the gap without."], "values": {"filled_shells": {"Rb 4p": {"electrons_per_atom": 6.0, "centre_eV": -8.16, "lower_mark_eV": -8.3, "upper_mark_eV": -7.6}, "Pt 5d": {"electrons_per_atom": 7.4, "centre_eV": -3.1, "lower_mark_eV": -6.1, "upper_mark_eV": -0.1}, "F 2p": {"electrons_per_atom": 5.6, "centre_eV": -3.22, "lower_mark_eV": -5.6, "upper_mark_eV": -1.4}}, "shares_within_0.3_eV_of_the_valence_band_top_percent": {"Pt 5d": 53, "F 2p": 45, "the rest": 2}, "shares_within_0.3_eV_of_the_conduction_band_bottom_percent": {"Pt 5d": 55, "F 2p": 39, "the rest": 5}, "shares_of_the_highest_filled_state_percent": {"Pt 5d": 52, "F 2p": 47, "the rest": 1}, "shares_of_the_lowest_empty_state_percent": {"Pt 5d": 56, "F 2p": 37, "the rest": 7}}, "structure": {"cell": {"a": 5.95, "c": 4.769}, "sites": [["Rb", "2d", "1/3", "2/3", 0.2891], ["Pt", "1a", 0, 0, 0], ["F", "6i", 0.1589, 0.8411, 0.7785]], "relaxed_in": "r²SCAN", "starting_structure": "a calculated one from the Materials Project"}, "ground_state": {"method": "r²SCAN", "program": "our DFT code", "energy_above_hull_meV_per_atom": 0, "magnetic_order": "none"}, "notes_on_the_results": {"notes": ["The highest energy at which Rb 4p holds most of the states is −7.95 eV, and the next band begins 1.75 eV above that."]}, "run_times": {"this_property": ["Our DFT code, r²SCAN single point with density of states (9 atoms, 150 k-points, 1,452-point k-mesh for the density of states): 7 s on 16 vCPUs (AMD EPYC)."]}}